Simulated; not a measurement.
{"property": "binding of a point defect to a dislocation", "host": "AlAs", "host_structure": "zinc-blende", "dislocation": "90° Shockley partial", "burgers_vector": "1/6⟨112⟩, 2.32 Å long", "line": "⟨110⟩", "glide_plane": "{111}", "core": "As core", "form": "glide set, with the double-period reconstruction", "defect": "Mn in place of Al", "series": ["Substitutes for Al, and its vacancy, at the 90° Shockley partial (As core; double period) in AlAs, by defect", "Mn in place of Al at the dislocations of AlAs, by dislocation"], "definition": "The defect's energy in the perfect crystal less that at its best place found at the core, each over the same cell without it, so that a positive value means attraction. The defect is defined by the atoms added and removed, and may take any shape. The main value has the Fermi level at the middle of each method's own gap, and on each side the charge that HSE06 makes stable there, among those found. The cores' own bands keep their filling.", "cell": "A periodic cell of 576 atoms, 16.1 Å long along the line, has two straight dislocations of opposite sign, joined by a ribbon of intrinsic stacking fault. Each lies 20 Å from the nearest other, and the cell was strained to cancel its mean stress, except along the line. The two cores are chemically unlike, and can carry opposite charges, which shifts each one's electrostatic potential. One dislocation takes the defect.", "method": "Plane-wave PAW DFT in our DFT code, at 0 K, with no vibrations or spin–orbit coupling. Every run has a cutoff of 330 eV (the middle of its fade, and below the program's default for many elements), with our DFT code's larger frozen core for As, and Gaussian smearing of 0.01 eV. r²SCAN relaxed the structures, at its own lattice. The values in HSE06 and a dielectric-dependent r²SCAN hybrid (12.1% exact exchange, which is 1/ε∞ in r²SCAN) are single points on those. Each supercell's energy follows our DFT code's search for lower electronic states, magnetic ones included. The reference is a perfect supercell of 576 atoms with the same length along the line. Forces are under 0.02 eV/Å, at the k-point (¼, ¼, ¼). Charged cells have Kumagai and Oba's correction, with r²SCAN's static permittivity (a mean of 10.3), and the two cells are aligned by the potential at the atoms farthest from the cores. A charge counts only where our own test finds its carriers bound to the defect, and not spread through the cell or along a core. A carrier that only a hybrid's own relaxation would trap is missed.", "search": "At the core the learned potential PET-OMat made 65 relaxations, from unlike sites and from random leaps. At each charge of the main search another learned potential relaxed 45 starts. DFT relaxed 14 structures: the lowest of those and some sites picked for their strain or bonding, and at other charges its own lowest. The perfect crystal was searched likewise, with 5 in DFT.", "known_errors": "This kind of calculation missed its small check against measurements. In Si, r²SCAN binds neutral O 44% and neutral B 90% more strongly than measured, and neutral Au 53% more weakly, though measurements average over sites. A weaker check of sites, mostly against images of nitride alloys, passed with 9 of 10: in eight cases in GaN, AlN and diamond (four from one experiment) r²SCAN puts the solute on the observed side of the core, as its size alone would, and in GaN it picks the dislocation that gathers more Al, but not the one that gathers more Mg. Binding energies in other hosts, and the charge levels, are unchecked. In 15 repeats, a cell with 1.8 times the atoms changed r²SCAN's binding by 0.025 eV (3%) on average, and by up to 0.08 eV (20%) for a charged dopant in GaAs. In 5, a longer line changed it by 0.016 eV (1%) on average. In 29 random cases, two searches from different seeds, one twice as wide and neither with exchanges of atoms, gave main values within 0.05 eV in 25. For a vacancy and an interstitial in SiC they differed by 0.6 and 0.7 eV (19 and 66%). In 6 cases the energy at some charge differed by over 0.1 eV, so the other charges and the levels are less sure. On 67 bindings in 14 semiconductors, r²SCAN in VASP differed by 0.024 eV (2%) on average, and at most by 0.18 eV (43%), for Cu in InP. That leaves out five in which VASP ended in another spin state, and those in which it gave no value. In 58 tests of r²SCAN, PBEsol and RPBE on small cells, these settings gave forces within 0.5% of those at 600 eV with the default cores.", "doubts": ["A charged defect's binding here includes the electrostatic potential of a charged line, which depends on the distance to the other core, and in a real crystal on its screening."], "charge": {"at_the_core": -1, "in_the_perfect_crystal": -1}, "binding_energy_eV": {"r²SCAN": 0.81, "HSE06": 0.83, "dielectric-dependent r²SCAN hybrid": 0.83}, "agreement": "All find attraction. They span 0.02 eV, or 2% of their mean size.", "by_charge": {"+2": {"r²SCAN at the core": "not calculated", "r²SCAN in the perfect crystal": "4 As at 2.47 Å, 2.0 μB, and metastable, as freeing carriers to a band gains 0.13 eV"}, "+1": {"r²SCAN at the core": "not calculated", "r²SCAN in the perfect crystal": "4 As at 2.47–2.48 Å, 3.0 μB"}, "0": {"r²SCAN at the core": "leaves holes in a band", "r²SCAN in the perfect crystal": "4 As at 2.49 Å, 4.0 μB"}, "−1": {"r²SCAN at the core": "4 As at 2.52–2.58 Å, 5.0 μB", "r²SCAN in the perfect crystal": "4 As at 2.51 Å, 5.0 μB", "binding_eV": {"r²SCAN": 0.81, "HSE06": 0.83}}, "−2": {"r²SCAN at the core": "4 As at 2.51–2.58 Å, 4.0 μB, but not stable while the clean core is neutral, so the core itself may hold these carriers", "r²SCAN in the perfect crystal": "leaves electrons in a band"}, "−3": {"r²SCAN at the core": "5 As at 2.48–2.92 Å, 5.0 μB, but not stable while the clean core is neutral, so the core itself may hold these carriers", "r²SCAN in the perfect crystal": "not calculated"}}, "charge_levels": {"about": "Transitions between the charges that count, in eV above the perfect crystal's valence edge, so with no shallow, hydrogen-like ones. HSE06 has only the charges that r²SCAN makes stable in or near its gap, at the core or in the crystal. The core's are given only within the window in which the clean core stays neutral, as judged by the clean array's bands and by opening a bond to trap two carriers. Here it's narrowed by a deeper trap, which separate runs found by relaxing a guest's charged form without the guest.", "r²SCAN": {"crystal's_gap": 1.81, "in_the_perfect_crystal": {"+1/0": 0.06, "0/−1": 0.38}, "window": [0.78, 0.96], "at_the_core": "none found", "binding_eV_with_the_Fermi_level_at_the_window's_ends": [0.81, 0.81]}, "HSE06": {"crystal's_gap": 2.09, "in_the_perfect_crystal": {"+1/0": 0.03, "0/−1": 0.34}, "window": [0.77, 1.23], "at_the_core": "none found", "binding_eV_with_the_Fermi_level_at_the_window's_ends": [0.83, 0.83]}}, "structures_in_r²SCAN": {"about": "Of the main states. Atoms are given in Å from the guest, with z along the line, and at the core y normal to {111}. The crystal's nearest neighbours are 2.46 Å apart. A Löwdin charge depends on its basis, and suits only a comparison of the two places.", "clean_core": {"period_ang": 8.03, "in_8.03_ang_of_line": {"rings_of_3_4_5_or_7_atoms": {"5": 4, "7": 8}, "atoms_without_their_four_usual_neighbours": {"As bonded to 3 Al and 1 As": 4}}, "shortest_and_longest_bonds_ang": {"Al–As": [2.39, 2.56], "As–As": [2.51, 2.51]}, "least_and_greatest_bond_angle_deg": [94, 133]}, "at_the_core": {"ang_from_the_core's_middle": 0.8, "side": "away from the extra half-plane (stretched)", "clean_site's_Voronoi_volume_percent_over_the_crystal's": 2.6, "clean_site's_neighbours": {"As": 4}, "electron's_potential_energy_at_the_clean_site_over_the_far_atoms'_eV": -0.67, "nearest_atoms": "4 As at 2.52–2.58 Å", "ang_off_its_site": 0.13, "host_atoms_that_moved_over_0.3_bonds": 0, "Lowdin_charge_e": 1.09, "moment_added_to_the_cell_muB": 5.0, "guest's_Hirshfeld_moment_muB": 4.41, "charge_correction_eV": 0.07, "atoms": ["Mn 0.00 0.00 0.00", "As 1.35 -1.04 -1.85", "As -2.22 -1.01 -0.64", "As 0.76 2.37 -0.48", "As 0.04 -1.12 2.32", "Al -0.41 3.14 1.51", "Al -3.36 -0.09 1.29", "As 3.67 -1.08 -0.86", "Al 0.59 -3.49 1.72", "As -2.84 2.34 1.43", "Al -0.41 3.18 -2.48", "As -2.26 -1.11 3.23", "Al -3.13 -0.08 -2.66", "Al 1.48 -0.04 3.93", "Al 0.84 -3.44 -2.36", "Al -2.61 -3.42 -0.58", "As 0.87 2.36 3.57", "Al 1.52 -0.04 -4.12"]}, "in_the_perfect_crystal": {"nearest_atoms": "4 As at 2.51 Å", "ang_off_its_site": 0.0, "host_atoms_that_moved_over_0.3_bonds": 0, "Lowdin_charge_e": 1.09, "moment_added_to_the_cell_muB": 5.0, "guest's_Hirshfeld_moment_muB": 4.4, "charge_correction_eV": 0.07, "atoms": ["Mn 0.00 0.00 0.00", "As 1.19 -0.84 2.05", "As 1.19 -0.84 -2.04", "As 0.00 2.51 0.00", "As -2.37 -0.84 0.00", "Al 0.03 -0.02 -4.00", "Al 0.03 -0.02 4.01", "Al -1.14 3.29 -1.99", "Al -3.48 -0.02 -1.99", "Al -3.48 -0.02 1.99", "Al -1.14 3.29 1.99", "Al 2.30 3.29 0.00", "Al 3.47 -0.02 2.02", "Al -2.33 -3.27 0.00", "Al 1.17 -3.26 2.02", "Al 3.47 -0.02 -2.02", "Al 1.17 -3.27 -2.02"]}}, "run_times": ["r²SCAN relaxation of the host alone in the dipole's cell, with a search for lower electronic states, in our DFT code (576 atoms): 30 s on one H100.", "a search of a defect's sites and shapes, with the learned potential PET-OMat, 2 runs (576 atoms): 200 to 250 s each on 16 vCPUs (AMD EPYC).", "r²SCAN relaxation of the defect in the dipole's cell, with a search for lower electronic states, in our DFT code, 14 runs (576 atoms): 59 to 90 s each on one H100.", "relaxations with a learned potential, and not DFT, 10 runs (576 atoms): 4 to 7 s each on one shared H100.", "r²SCAN relaxation of the host after the guest has left, in the dipole's cell, with a search for lower electronic states, in our DFT code (576 atoms): 218 s on one H100.", "HSE06 single point of the defect in the dipole's cell, with a search for lower electronic states, in our DFT code, 3 runs (576 atoms): 103 to 142 s each on one H100.", "HSE06 single point of the host alone in the dipole's cell, with a search for lower electronic states, in our DFT code (576 atoms): 49 s on one H100.", "r²SCAN relaxation of carriers that the clean core traps, in the dipole's cell, with a search for lower electronic states, in our DFT code, 2 runs (576 atoms): 32 to 213 s each on one H100.", "HSE06 single point of carriers that the clean core traps, in the dipole's cell, with a search for lower electronic states, in our DFT code (576 atoms): 50 s on one H100.", "dielectric-dependent r²SCAN hybrid single point of the defect in the dipole's cell, with a search for lower electronic states, in our DFT code (576 atoms): 132 s on one H100.", "dielectric-dependent r²SCAN hybrid single point of the host alone in the dipole's cell, with a search for lower electronic states, in our DFT code (576 atoms): 77 s on one H100.", "r²SCAN relaxation of the host alone in the perfect supercell, with a search for lower electronic states, in our DFT code (576 atoms): 24 s on one H100.", "r²SCAN relaxation of the defect in the perfect supercell, with a search for lower electronic states, in our DFT code, 5 runs (576 atoms): 51 to 74 s each on one H100.", "HSE06 single point of the defect in the perfect supercell, with a search for lower electronic states, in our DFT code, 4 runs (576 atoms): 94 to 199 s each on one H100.", "HSE06 single point of the host alone in the perfect supercell, with a search for lower electronic states, in our DFT code (576 atoms): 50 s on one H100.", "dielectric-dependent r²SCAN hybrid single point of the defect in the perfect supercell, with a search for lower electronic states, in our DFT code (576 atoms): 115 s on one H100.", "dielectric-dependent r²SCAN hybrid single point of the host alone in the perfect supercell, with a search for lower electronic states, in our DFT code (576 atoms): 72 s on one H100."]}